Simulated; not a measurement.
{"formula": "Sr4FeSnO8", "space_group": "P4/mmm", "property": "optical response and colour of a metal", "method": {"name": "r²SCAN+U (U = 2.5 eV on Fe)", "program": "dft", "known_error": "In our tests on 21 metals, its reflectance near 633 nm missed the measured one by 4 percentage points in the median, but by 19 to 28 in copper, TiN and AuAl₂, and in an earlier test by 38 in VN."}, "notes": ["The spectrum is that of independent particles, without local fields or spin–orbit coupling. The free electrons' damping isn't calculated, but taken as 0.1 eV. The transitions between bands are smeared by 0.1 eV, and their lifetimes, which would smooth peaks and dips, are left out.", "A reflectance is a flat surface's at normal incidence, and the colour is that of its mirror reflection in daylight. They and ε are means over polarisations. The film is free-standing and has that mean ε, and the sunlight is AM1.5G. The sphere is far smaller than the wavelength, and a value for a range is a mean over photon energy.", "These are the figures of the magnetic order that is given, and can change much with that order. The plasma energy and colour can be far off if the moments are false.", "The lowest plasmon is taken as the first energy at which ε₁ rises through zero with an ε₂ under 2, or under 5 if that zero is sharp. The strongest peak of energy loss can lie far higher.", "The remaining notes are on the crystal's structure and ground state.", "r²SCAN+U can choose the wrong magnetic order, or give one to a crystal that really has none."], "caution": "The crystal's structure or ground state is in some doubt; see the notes after the results.", "values": {"unscreened_plasma_energy_of_free_electrons_eV": 1.59, "least_unscreened_plasma_energy_over_polarisations_eV": 0.02, "polarisation_of_plasmon_and_onset": "across c", "lowest_plasmon_eV": 1.07, "interband_onset_eV": 0.35, "width_of_clear_window_above_plasmon_eV": 1.49, "reflectance_percent": {"450 nm": 18, "550 nm": 14, "633 nm": 13, "650 nm": 13}, "permittivity_at_633_nm": {"ε1": 4.5, "ε2": 0.86}, "interband_ε2": {"0.5 eV": 2.4, "0.75 eV": 1.7, "1 eV": 0.42, "1.25 eV": 0.25, "1.5 eV": 0.26, "2 eV": 0.89, "3 eV": 2.7, "5 eV": 0.74}, "colour_CIELAB": {"L*": 44, "a*": 1, "b*": -7, "C*": 7}, "sunlight_absorbed_by_an_opaque_piece_percent": 83, "daylight_through_a_10_nm_film_percent": 85, "width_of_hyperbolic_range_eV": 0.25, "absorption_of_a_small_sphere_in_water_um2_per_um3": {"400 to 700 nm": 5.6, "700 to 1350 nm": 2.9}, "mean_interband_ε2_from_800_to_2500_nm": 0.97}, "structure": {"cell": {"a": 3.973, "c": 12.486}, "sites": [["Sr", "2g", 0, 0, 0.3483], ["Sr", "2h", 0.5, 0.5, 0.1374], ["Fe", "1a", 0, 0, 0], ["Sn", "1d", 0.5, 0.5, 0.5], ["O", "2e", 0, 0.5, 0.5], ["O", "2f", 0, 0.5, 0], ["O", "2g", 0, 0, 0.153], ["O", "2h", 0.5, 0.5, 0.3332]], "relaxed_in": "r²SCAN+U (U = 2.5 eV on Fe)", "starting_structure": "a calculated one, made by putting other elements into a structure from the Materials Project or the Crystallography Open Database and relaxing it with the learned potential PET-OMat"}, "ground_state": {"method": "r²SCAN+U", "program": "dft", "energy_above_hull_meV_per_atom": 17, "magnetic_order": "ferromagnetic", "kind_of_order_is_decided_in_this_method": false}, "notes_on_the_results": {"notes": ["The free electrons' plasma energy is 1.59 eV (1.9 across c and 0.0 along c). The plasmon is given for light polarised across c, where the crystal conducts best. With the transitions between bands, the lowest plasmon lies at 1.07 eV, where that polarisation's ε₁ rises through zero and ε₂, with the free electrons' part, is 0.76. By axis, the lowest plasmons are: 1.07 eV across c and none under 8 eV along c.", "Up to 8 eV, the mean ε₂ of the transitions between bands has local peaks of 2.8 at 0.6 eV, 3.7 at 3.3 eV and 3.7 at 6.8 eV. For light polarised across c, the ε₂ of the transitions between bands first reaches 1 at 0.35 eV. It stays under 1 from the plasmon up to 2.56 eV, which is a clear window of 1.49 eV.", "At 633 nm, depending on the polarisation, it reflects 10% across c and 19% along c, a contrast of 9 points.", "Between 0.5 and 5 eV, a small sphere of it in water absorbs with its most prominent peak at 0.84 eV, where its cross-section for each volume is 25 μm² per μm³ and ε is −2.7 + 2.1i for the polarisation that absorbs most. The sphere's plasmon needs ε₁ near −3.5 and a small ε₂.", "From 0.3 eV, the lowest energy that is looked at, to 0.55 eV the crystal is hyperbolic: ε₁ is negative for one polarisation and positive for another, and in both larger in size than ε₂. The loss matters least at 0.32 eV, where ε is −26 + 11i across c and 5.1 + 0.00i along c. Its upper end is set by the negative ε₁, and just beyond it ε is −6.1 + 6.2i across c. The next widest such range is from 0.70 to 0.94 eV.", "The remaining notes are on the crystal's structure and ground state.", "The magnetic order is undecided, since the lowest states are too close to rank with confidence.", "The Fe ions lie on a symmetry axis and, by a rough count from the net moment, may have their d level partly filled, and no run started from a Jahn–Teller distortion that alternates from ion to ion. So r²SCAN+U could have missed a gap that needs such a distortion, or an order of the orbitals or charges.", "The crystal comes out as a metal with its U, which suits insulators: a U favours moments, and an order of charges or orbitals that would open a gap can be missed."]}, "run_times": {"this_property": ["r²SCAN+U single point with independent-particle optics (14 atoms, 512 k-points, 128-point k-mesh for the optics, 148 bands, k·p interpolation between the k-points, spin-polarised): 44 s on 16 vCPUs (AMD EPYC)."]}}